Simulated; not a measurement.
{"formula": "Sr2Ag4In5", "space_group": "Immm", "property": "orbital make-up of the electronic states", "method": {"name": "r²SCAN, with Löwdin's projections of the states", "program": "our DFT code", "known_error": "In our tests on 61 crystals, our DFT code and VASP agreed within 0.05 eV on a centre and 1 point on a share nine times in ten, but another choice of orbitals often changes a share by 10 to 60% of itself, and typically moves a centre by 0.1 eV, or by 0.3 for an early metal's d and 0.7 for a metal's p."}, "notes": ["Our DFT code projects the states on free atoms' orbitals, made orthogonal by Löwdin's method, and our own script averages over energy, so counts and shares are approximate.", "A shell's centre is the mean energy of the middle 80% of its filled states, over all its element's atoms, and its marks are the means around their 10% and 90% points. Its count includes its share of the bonds, so a formally empty shell has one too.", "Energies are from the Fermi level, and states are counted down to −12 eV, or −17 for In 5s and In 5p. A shell may have gaps between its marks, so its centre is a mean and needn't be a level. Weight in a distant band can pull a mark far out, and the centre too.", "Densities of states are of both spins, and are converged to about 5%, except beside narrow peaks and in dips. Those at the Fermi level are averaged over about 0.1 eV, so beside a steep edge they take in its tail.", "The rest of the states lies in shells that aren't named, such as most elements' outer s, or in no orbital, as between the atoms. Most metals' empty p shells aren't projected on, so their neighbours' counts and shares take in part of that weight.", "The empty d shell of Sr is projected on for the shares, and not for the counts.", "The d shell of Sr is wide enough to take in part of the neighbours' states, so its weight at the Fermi level can be too high.", "These states are calculated without spin–orbit coupling, which would split In 5p."], "values": {"filled_shells": {"Ag 4d": {"electrons_per_atom": 9.8, "centre_eV": -5.11, "lower_mark_eV": -5.8, "upper_mark_eV": -4.3}, "In 5s": {"electrons_per_atom": 1.3, "centre_eV": -5.46, "lower_mark_eV": -8.0, "upper_mark_eV": -1.6}, "In 5p": {"electrons_per_atom": 2.5, "centre_eV": -2.58, "lower_mark_eV": -6.4, "upper_mark_eV": -0.4}}, "states_at_the_fermi_level_per_eV_per_atom": 0.37, "mean_states_per_eV_per_atom_in_ranges_from_the_fermi_level": {"−1.5 to 0 eV": 0.41, "−0.3 to 0 eV": 0.43, "0 to 0.3 eV": 0.36, "0 to 1.5 eV": 0.33}, "shares_at_the_fermi_level_percent": {"In 5p": 56, "Sr 4d": 22, "In 5s": 7, "Ag 4d": 5, "the rest": 11}, "states_at_the_fermi_level_per_eV_per_atom_of_its_element": {"Sr 4d": 0.45, "Ag 4d": 0.047, "In 5s": 0.057, "In 5p": 0.45}}, "structure": {"cell": {"a": 6.068, "b": 9.236, "c": 9.578}, "sites": [["Sr", "4i", 0, 0, 0.2144], ["Ag", "8l", 0, 0.3392, 0.2536], ["In", "2b", 0, 0.5, 0.5], ["In", "8n", 0.2499, 0.3147, 0]], "relaxed_in": "r²SCAN", "starting_structure": "a calculated one from the Alexandria database"}, "ground_state": {"method": "r²SCAN", "program": "our DFT code", "energy_above_hull_meV_per_atom": 70, "magnetic_order": "none"}, "notes_on_the_results": {"notes": ["Within 1.5 eV of the Fermi level the density of states, per eV and atom and averaged over about 0.1 eV, is highest (0.46) at −1.05 eV. Within 1.5 eV of the Fermi level it is lowest (0.27) at +1.30 eV."]}, "run_times": {"this_property": ["Our DFT code, r²SCAN single point with density of states, 2 runs (11 atoms, 7×7×7 k-mesh, 13×13×13 k-mesh for the density of states): 52 to 57 s each on 16 vCPUs (AMD EPYC).", "Of these, the runs added for the analysis of the shells (methods run: r²SCAN) used 15 vCPU-minutes.", "Of these, the runs added for the analysis of the Fermi level (methods run: r²SCAN) used 14 vCPU-minutes.", "A calculation may also rest on runs that weren't added for it."]}}